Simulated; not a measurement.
{"formula": "ScCoAl", "space_group": "Amm2", "property": "magnetic ground state among collinear orders", "method": {"name": "r²SCAN", "program": "dft", "known_error": "On metals of V to Ni other than oxides and halides in our tests, it told rightly whether a magnet has a net moment or is an antiferromagnet in 82 of 96, made strong magnets' net moments 14% too large on average, and gave moments to 13 of 22 that have no magnetic order. Its competing phases and elements may have used any of our builds. Put on one zero, their energies agreed within 0.13 meV per atom in nine of ten, but about one magnetic run in fifty ended in another state."}, "notes": ["The moments are spins alone, and a site's is that within a sphere whose radius is about 0.4 of its atom's shortest bond.", "A label such as Sc1 counts that element's sites, in the structure's order.", "r²SCAN puts the magnetic metals Cr, Fe and Co too low in energy beside many of their compounds, so one that has been made can seem unstable, most of all where that element is among its competing phases.", "Plain r²SCAN's moments in the antiferromagnetic metals that we tested were about right where the measured ones are large, but 1 to 2 μB too high where those are about 2 μB or less. Plain r²SCAN also gives moments, small or large, to many metals that have no magnetic order."], "caution": "Some of these results are doubtful; see the notes after them.", "values": {"magnetic_order": "antiferromagnetic", "kind_of_order_is_decided_in_this_method": false, "net_moment_μB_per_formula_unit": 0.0, "site_moments_μB": {"Sc1": [0.26, -0.26], "Sc2": [0.1, -0.1, 0.04, -0.04], "Co1": [1.68, -1.68], "Co2": [0.76, -0.76], "Co3": [1.59, -1.59]}, "list_of_orders": [{"order": "parallel spins", "energy_meV_per_magnetic_atom": 0}, {"order": "the ground state's order (spins opposed in none of the Co3–Co3 pairs at 2.41 Å, none of the Co1–Co3 pairs at 2.64 Å and half of the Co2–Co3 pairs at 4.44 Å)", "energy_meV_per_magnetic_atom": 1.6}, {"order": "spins opposed in none of the Co3–Co3 pairs at 2.41 Å, none of the Co1–Co3 pairs at 2.64 Å and all of the Co2–Co3 pairs at 4.44 Å", "energy_meV_per_magnetic_atom": 3.3}, {"order": "spins opposed in all of the Co3–Co3 pairs at 2.41 Å, half of the Co1–Co3 pairs at 2.64 Å and half of the Co2–Co3 pairs at 4.44 Å (0.8 to 1.4 μB on Co)", "energy_meV_per_magnetic_atom": 128}]}, "structure": {"cell": {"a": 8.352, "b": 5.112, "c": 8.742}, "sites": [["Sc", "4c", 0.1753, 0, 0], ["Sc", "4c", 0.3069, 0, 0.3353], ["Co", "2a", 0, 0, 0.4992], ["Co", "2b", 0.5, 0, 0.8341], ["Co", "4d", 0, 0.2362, 0.2583], ["Al", "4c", 0.2425, 0, 0.6773], ["Al", "4e", 0.5, 0.2456, 0.0785]], "relaxed_in": "r²SCAN", "starting_structure": "a calculated one from the Materials Project"}, "ground_state": {"method": "r²SCAN", "program": "dft", "energy_above_hull_meV_per_atom": 37}, "notes_on_the_results": {"notes": ["By their coarse meshes of k-points, the list's energies can be several meV off.", "The magnetic order is undecided, since the lowest states are too close to rank with confidence. One of them has a net moment of 1.0 μB per formula unit, and the values are for another. Spins are parallel out to 4.39 Å, and opposed in half of the Co2–Co3 pairs at 4.44 Å and in none of the Co1–Co1 pairs at 5.06 Å. The spins form (100) layers 4.2 Å apart, two up and two down.", "This is the lowest state found from 18 collinear starts. The list's distances and energies, per Co, are from rougher runs with fewer k-points, on the structure relaxed from parallel spins. With the two compared states relaxed and with the full k-points, this state lies 0.8 meV per Co below parallel spins. The list leaves out further states, from +57 up.", "In its magnetic order, a distortion strains the crystal by up to 0.4% and shifts atoms by up to 0.02 Å, which is averaged out in the structure that is given."]}}